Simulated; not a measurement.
{"formula": "Fr5AgSb2", "space_group": "R-3m", "property": "refractive index and optical absorption", "method": {"name": "r²SCAN+rVV10 by independent particles, moved to HSE06's gap, without excitons, local fields, phonons or spin–orbit coupling", "program": "dft", "known_error": "In our tests on 54 crystals with direct gaps over 1.2 eV, it missed the refractive index measured below the gap by 3% on average, while Abbe numbers were about a quarter too high, and absorption near the edge was often only half the measured."}, "notes": ["If p, d or f levels of Sb form a band edge, spin–orbit coupling mixes them, which can brighten a weak or forbidden transition, though not one that parity forbids, and can shrink the spread between polarisations.", "The onsets share the error of HSE06's gap. In our tests on 80 compounds of Cu or Ag, HSE06 missed the measured gap by 0.35 eV on average, and was usually too narrow.", "The remaining notes are on the crystal's structure and ground state.", "Nearly all the compounds of Fr from which the hull is built are copies of like elements' compounds, so a missing competing phase is likelier than usual.", "Without spin–orbit coupling, a narrow gap in r²SCAN+rVV10 of a compound of Sb, Te, Hg or Tl can be too wide as well as too narrow."], "caution": "Some of these results are doubtful; see the notes after them.", "structure": {"cell": {"a": 6.543, "c": 30.42}, "sites": [["Fr", "3a", 0, 0, 0], ["Fr", "6c", 0, 0, 0.1374], ["Fr", "6c", 0, 0, 0.2828], ["Ag", "3b", 0, 0, 0.5], ["Sb", "6c", 0, 0, 0.4121]], "relaxed_in": "r²SCAN+rVV10", "starting_structure": "a guess, made by putting other elements into another crystal's structure, with its cell estimated from like compounds, by learned potentials and a fit to DFT's volumes"}, "values": {"refractive_index_at_long_wavelengths": 2.76, "electronic_permittivity": 7.63, "refractive_index_at_589_nm": 3.71, "refractive_index_at_589_nm_by_polarisation": {"across c": 3.38, "along c": 4.3}, "birefringence_at_long_wavelengths": 0.218, "birefringence_at_589_nm": 0.917, "abbe_number": null, "onset_of_direct_absorption_at_1_per_μm_eV": 1.56, "onset_above_band_gap_eV": 0.73, "onset_of_direct_absorption_at_10_per_μm_eV": 1.86, "direct_absorption_at_589_nm_per_μm": 21, "efficiency_of_an_ideal_solar_cell_0.5_μm_thick_by_direct_absorption_percent": 13.4}, "ground_state": {"method": "r²SCAN+rVV10", "program": "dft", "energy_above_hull_meV_per_atom": 0, "magnetic_order": "none"}, "notes_on_the_results": {"notes": ["Every transition is moved up by 0.14 eV, which makes the least direct gap 1.37 eV, as in HSE06. The band gap in HSE06 is 0.83 eV, and without phonons nothing is absorbed between the two.", "The transition across r²SCAN+rVV10's least direct gap, at Γ, is forbidden or nearly so: its Kane energy 2|p|²/m is under 0.01 eV. The first transition at that point whose mean Kane energy is 1 eV or more lies 0.19 eV higher.", "Some polarisation reaches 1 per μm at 1.55 eV, and at 1.74 eV all of them do, a spread of 0.19 eV. By axis, it is first reached at 1.55 eV across c and 1.74 eV along c.", "Up to 8 eV, the mean ε₂, smoothed by 0.1 eV, has a peak of 11 at 2.9 eV.", "Light of 589 nm lies above the direct gap, so the index there is the real part of a complex one, which we haven't tested and which can change fast with the wavelength. The mean index doesn't rise from 656 nm to 486, where it is 3.69 and 3.00, so it has no Abbe number.", "Sunlight (AM1.5G) offers 53.0 mA/cm² above the band gap of 0.83 eV, of which a film 500 nm thick on a mirror, with no reflection at its front, absorbs 27.7 by direct transitions. With only the radiative loss of a perfect absorber with that gap, a film's efficiency would be 13.4%. With so indirect a gap a real film also absorbs with a phonon's help, as silicon does, and could be far more efficient.", "Spin–orbit coupling, which is left out, narrows the least direct gap by 0.18 eV, and may move the onsets by as much."]}, "run_times": {"this_property": ["HSE06 single point with band energies (8 atoms, 49 k-points, bands at 3 k-points): 15 s on 32 vCPUs (AMD EPYC).", "r²SCAN+rVV10 single point with independent-particle optics, 2 runs (8 atoms, 108 k-points): 25 s (1 k-point for the optics, 16 empty bands) and 8.5 min (62 empty bands, k·p interpolation between the k-points) on 4 vCPUs (AMD EPYC).", "Together these used 44 vCPU-minutes."]}}